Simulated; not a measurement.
{"formula": "Sc2Ni3Ge", "space_group": "P6_3/mmc", "property": "Bader charges", "method": {"name": "r²SCAN, with Bader's analysis of the density", "program": "our DFT code", "known_error": "In our tests on over 100 crystals, our DFT code's and VASP's mean charges of an element differed by 0.01 e in the median, and by about 0.3 e at most, in perchlorates, where our DFT code's match a calculation with all the electrons."}, "notes": ["A Bader charge is not an oxidation state: in a salt it's usually smaller, and in an alloy it also counts how the atoms share the space.", "Our own script averages the atoms' charges, and gives any maximum of the density on a bond between two like atoms of a non-metal or metalloid to those atoms.", "Electrons between the atoms, as in an electride, count as an atom's unless the density has a maximum there."], "values": {"mean_charges_e": {"Sc": 1.51, "Ni": -0.77, "Ge": -0.73}, "mean_basin_volumes_Å3": {"Sc": 10.8, "Ni": 15.1, "Ge": 17.4}}, "structure": {"cell": {"a": 4.992, "c": 7.799}, "sites": [["Sc", "4f", "1/3", "2/3", 0.0607], ["Ni", "6h", 0.8298, 0.6596, 0.25], ["Ge", "2a", 0, 0, 0]], "relaxed_in": "r²SCAN", "starting_structure": "a calculated one from the Alexandria database"}, "ground_state": {"method": "r²SCAN", "program": "our DFT code", "energy_above_hull_meV_per_atom": 9, "magnetic_order": "none"}, "run_times": {"this_property": ["Our DFT code, r²SCAN single point with Bader charges (12 atoms, 700 k-points): 34 s on 4 vCPUs (AMD EPYC)."]}}